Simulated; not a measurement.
{"material": "Pd₃P on Si(110)", "family": "metallic compounds on silicon and germanium", "design": {"semiconductor": "Si", "face": "(110)", "contact": "Pd3P"}, "name": "Pd₃P on Si(110)", "semiconductor": "Si", "semiconductor_face": "(110)", "contact": "Pd3P", "contact_structure": "relaxed from COD 1539070", "contact_space_group": "Pnma", "spin": "none, so any magnetic order is left out", "terminating_element": null, "segregated_element": null, "method": "Periodic cells of alternating semiconductor and contact, each with two interfaces and its own orientation of the contact, which takes the strain. The learned potential PET-MAD chose each cell's endings and arrangement. Our DFT code then relaxed all but the semiconductor's middle in r²SCAN (PAW, 480 eV). A barrier joins r²SCAN's Fermi level to the bulk's HSE06 band edges through the electrostatic potential in that middle, with spin–orbit coupling in the valence edge. It and the interface energy are means of the cell's two interfaces. The interface energy is against the bulk semiconductor and the strained contact, whose strain energy is the learned potential's, at the chemical potentials given, which are in the middle of any range that is left free, and against the pure element for any added atoms. That with no reservoir has each cell at the potentials that favour it least, of those that the two crystals allow. A relaxation has settled once its forces are under 0.12 eV/Å and the next step promises under 0.03 eV, or once they are under 0.35 eV/Å and two steps have gained under 0.03 eV.", "check_against_measurements": {"summary": "This method failed its comparison with measurements on such contacts. Against published barriers of 12 compound contacts on Si and Ge, half of them sputtered nitrides and most with one reading, it was 0.30 eV off (root mean square). The difference between two contacts was 0.36 eV off, which is worse than the 0.26 eV of predicting none, and had the right sign in only 7 of 18 pairs that differ by 0.2 eV or more. Three of the nitrides, including the worst miss, had an amorphous layer at the interface, which the calculation lacks, but it fails without them too. SiGe and interface energies are unchecked. So these values are this method's, and aren't known to be a real contact's.", "properties": {}}, "notes": ["every interface is clean and at 0 K; the search lets the outer 3 to 4 Å of each crystal mix, which for a reactive metal can take up most or all of the contact, as that may be only 11 Å thick", "the search is short and can miss the lowest arrangement, and the barriers have no image lowering or band bending", "the k-mesh is shifted to leave out the zone's centre, so states at a band's very edge aren't sampled; a negative barrier means that the Fermi level lies in the band, and its size is rough", "VASP supplied the band edges' small steps from the k-mesh to the true extrema, and the spin–orbit shift"], "caution": "Some of these results are doubtful; see the notes after them.", "electron_barrier_eV": 0.57, "hole_barrier_eV": 0.55, "hse06_band_gap_eV": 1.12, "interface_energy_J_per_m2": -0.2, "interface_energy_with_no_reservoir_J_per_m2": 0.47, "values_are": "means over the cells", "cells_without_a_result": 0, "barrier_standard_error_eV": 0.11, "barrier_standard_error_is": "from the difference between a cell's two interfaces", "chemical_potentials_against_the_elements_eV": {"Si": 0.0, "Pd": -0.35, "P": -1.04}, "cells": [{"contact_face": "(100)", "contact_strains_percent": [4.2, 3.1], "area_angstrom2": 41.8, "formula": "P8Pd37Si50", "electron_barrier_eV": 0.5, "hole_barrier_eV": 0.62, "interface_energy_J_per_m2": -0.33, "rough_electron_barriers_at_the_semiconductors_upper_and_lower_faces_from_the_field_in_its_middle_eV": [0.7, 0.3], "depth_of_the_deepest_atom_whose_bonding_differs_from_the_bulks_angstrom": 3.9, "k_mesh": [6, 4, 1], "largest_force_eV_per_angstrom": 0.098, "relaxation_settled": true, "thickest_mixed_layer_angstrom": 3.0, "contact_atoms": 45, "contact_atoms_over_3.6_angstrom_from_the_semiconductors": 21, "structure_from_the_learned_potential": {"lattice_angstrom": [[0.0, 5.44, 0.0], [-7.693, 0.0, 0.0], [1.659, -1.06, 38.829]], "species": ["P", "Pd", "Pd", "Pd", "Pd", "Si", "Si", "Pd", "Pd", "Si", "Si", "Pd", "Pd", "Si", "Si", "Si", "Si", "Si", "Si", "Si", "Si", "Si", "Si", "Si", "Si", "Si", "Si", "Si", "Si", "Si", "Si", "Si", "Si", "Si", "Si", "Si", "Si", "Si", "Si", "Si", "Si", "Si", "Si", "Si", "Si", "Si", "Si", "Si", "Si", "Si", "Si", "Si", "Si", "Si", "Si", "Pd", "Pd", "Si", "Pd", "Pd", "Pd", "Si", "Si", "Si", "Pd", "Pd", "Pd", "Pd", "P", "Pd", "Pd", "P", "Pd", "Pd", "Pd", "Pd", "P", "Pd", "Pd", "P", "Pd", "Pd", "Pd", "Pd", "P", "Pd", "Pd", "P", "Pd", "Pd", "Pd", "Pd", "P", "Pd", "Pd"], "cartesian_positions_angstrom": [[-7.711, 0.61, -13.652], [-2.44, 5.014, -13.533], [-5.267, 4.907, -13.507], [-6.148, 2.203, -12.722], [-1.528, 2.242, -12.691], [-3.826, 3.344, -12.298], [-7.679, 4.102, -12.259], [-1.996, 4.24, -10.835], [-5.697, 4.193, -10.818], [-5.758, 1.2, -10.623], [-1.91, 1.223, -10.595], [-7.66, 2.161, -9.424], [-3.835, 2.336, -9.561], [-7.683, 5.224, -9.694], [-3.844, 5.348, -9.614], [-1.93, 2.698, -7.776], [-5.749, 2.705, -7.765], [-7.687, 4.099, -7.653], [-3.84, 4.134, -7.628], [-5.765, 1.376, -5.807], [-1.923, 1.378, -5.809], [-3.843, 0.036, -5.712], [0.001, 0.028, -5.737], [-3.846, 4.08, -3.846], [0.0, 4.08, -3.846], [-1.923, 2.72, -3.846], [-5.77, 2.72, -3.846], [-1.923, 1.36, -1.923], [-5.77, 1.36, -1.923], [0.0, 0.0, -1.923], [-3.846, 0.0, -1.923], [0.0, 4.08, 0.0], [-3.846, 4.08, 0.0], [-5.77, 2.72, 0.0], [-1.923, 2.72, 0.0], [-5.77, 1.36, 1.923], [-1.923, 1.36, 1.923], [-3.846, 0.0, 1.923], [0.0, 0.0, 1.923], [-3.846, 4.08, 3.846], [0.0, 4.08, 3.846], [-1.923, 2.72, 3.846], [-5.77, 2.72, 3.846], [-1.928, 1.364, 5.782], [-5.774, 1.352, 5.772], [-0.007, -0.002, 5.766], [-3.848, 0.002, 5.767], [-7.686, 4.068, 7.676], [-1.941, 2.74, 7.708], [-3.869, 4.073, 7.682], [-5.772, 2.712, 7.697], [-7.673, 0.028, 9.565], [-1.973, 1.408, 9.648], [-3.899, 5.323, 9.666], [-5.676, 1.458, 9.697], [-5.075, 3.499, 11.167], [-1.947, 5.064, 11.265], [-7.532, 3.875, 11.42], [-2.044, 2.406, 11.806], [-7.105, 1.507, 11.712], [-4.398, 0.742, 12.02], [-5.591, 2.553, 13.323], [-6.136, 5.069, 13.244], [-2.355, 0.587, 13.45], [-0.723, 4.224, 13.745], [-3.568, 3.87, 13.785], [-7.405, 1.45, 14.567], [-4.645, 0.901, 14.776], [-2.009, 2.465, 14.863], [-6.023, 3.877, 15.389], [-2.088, 0.265, 15.891], [-5.921, 1.784, 16.515], [-0.758, 3.072, 16.732], [-3.603, 2.789, 16.632], [-7.416, 0.298, 17.474], [-4.62, -0.02, 17.57], [-2.325, 4.473, 17.852], [-6.025, 2.821, 18.514], [-2.189, 1.236, 18.674], [-6.183, 5.011, 19.286], [-0.761, 4.022, 19.543], [-3.572, 3.723, 19.631], [-7.46, 1.283, 20.457], [-4.611, 0.99, 20.339], [-2.056, 2.286, 20.727], [-6.011, 3.926, 21.311], [-2.177, 0.104, 21.531], [-5.88, 1.703, 22.108], [-0.781, 3.063, 22.472], [-3.603, 2.789, 22.412], [-7.375, 0.278, 23.306], [-4.595, 0.082, 23.315], [-2.25, 4.572, 23.599], [-6.072, 2.85, 24.09], [-2.144, 1.331, 24.366]]}, "structure_relaxed_in_r2scan": {"lattice_angstrom": [[0.0, 5.44, 0.0], [-7.693, 0.0, 0.0], [1.666, -1.076, 38.855]], "species": ["P", "Pd", "Pd", "Pd", "Pd", "Si", "Si", "Pd", "Pd", "Si", "Si", "Pd", "Pd", "Si", "Si", "Si", "Si", "Si", "Si", "Si", "Si", "Si", "Si", "Si", "Si", "Si", "Si", "Si", "Si", "Si", "Si", "Si", "Si", "Si", "Si", "Si", "Si", "Si", "Si", "Si", "Si", "Si", "Si", "Si", "Si", "Si", "Si", "Si", "Si", "Si", "Si", "Si", "Si", "Si", "Si", "Pd", "Pd", "Si", "Pd", "Pd", "Pd", "Si", "Si", "Si", "Pd", "Pd", "Pd", "Pd", "P", "Pd", "Pd", "P", "Pd", "Pd", "Pd", "Pd", "P", "Pd", "Pd", "P", "Pd", "Pd", "Pd", "Pd", "P", "Pd", "Pd", "P", "Pd", "Pd", "Pd", "Pd", "P", "Pd", "Pd"], "cartesian_positions_angstrom": [[-7.73, 0.644, -13.689], [-2.459, 5.046, -13.574], [-5.29, 4.891, -13.532], [-6.15, 2.22, -12.71], [-1.549, 2.282, -12.674], [-3.824, 3.332, -12.341], [-7.674, 4.133, -12.268], [-2.05, 4.308, -10.901], [-5.635, 4.224, -10.873], [-5.744, 1.215, -10.588], [-1.921, 1.267, -10.544], [-7.646, 2.167, -9.362], [-3.838, 2.377, -9.47], [-7.683, 5.238, -9.766], [-3.845, 5.397, -9.61], [-1.931, 2.704, -7.767], [-5.754, 2.722, -7.745], [-7.694, 4.127, -7.708], [-3.842, 4.164, -7.638], [-5.768, 1.377, -5.812], [-1.922, 1.38, -5.815], [-3.843, 0.033, -5.706], [-0.001, 0.014, -5.751], [-3.846, 4.08, -3.846], [0.0, 4.08, -3.846], [-1.923, 2.72, -3.846], [-5.77, 2.72, -3.846], [-1.923, 1.36, -1.923], [-5.77, 1.36, -1.923], [0.0, 0.0, -1.923], [-3.846, 0.0, -1.923], [0.0, 4.08, 0.0], [-3.846, 4.08, 0.0], [-5.77, 2.72, 0.0], [-1.923, 2.72, 0.0], [-5.77, 1.36, 1.923], [-1.923, 1.36, 1.923], [-3.846, 0.0, 1.923], [0.0, 0.0, 1.923], [-3.846, 4.08, 3.846], [0.0, 4.08, 3.846], [-1.923, 2.72, 3.846], [-5.77, 2.72, 3.846], [-1.918, 1.368, 5.789], [-5.77, 1.353, 5.77], [0.0, -0.0, 5.764], [-3.84, 0.007, 5.77], [-7.669, 4.078, 7.682], [-1.923, 2.746, 7.719], [-3.852, 4.079, 7.68], [-5.752, 2.716, 7.694], [-7.639, 0.056, 9.553], [-1.968, 1.4, 9.647], [-3.878, 5.318, 9.664], [-5.646, 1.424, 9.655], [-5.026, 3.436, 11.106], [-1.885, 5.078, 11.265], [-7.488, 3.897, 11.413], [-2.074, 2.425, 11.837], [-7.117, 1.547, 11.662], [-4.398, 0.708, 12.026], [-5.59, 2.543, 13.283], [-6.159, 5.07, 13.228], [-2.353, 0.57, 13.429], [-0.733, 4.218, 13.781], [-3.58, 3.863, 13.776], [-7.392, 1.424, 14.577], [-4.651, 0.867, 14.766], [-2.014, 2.458, 14.874], [-6.036, 3.859, 15.381], [-2.108, 0.298, 15.897], [-5.898, 1.792, 16.505], [-0.798, 3.149, 16.736], [-3.627, 2.767, 16.65], [-7.427, 0.381, 17.491], [-4.645, -0.028, 17.576], [-2.382, 4.49, 17.86], [-6.048, 2.816, 18.521], [-2.182, 1.213, 18.684], [-6.238, 4.98, 19.282], [-0.782, 4.013, 19.536], [-3.583, 3.628, 19.629], [-7.449, 1.274, 20.501], [-4.626, 0.886, 20.336], [-2.005, 2.276, 20.732], [-6.028, 3.908, 21.321], [-2.175, 0.11, 21.527], [-5.817, 1.718, 22.111], [-0.799, 3.152, 22.488], [-3.605, 2.776, 22.381], [-7.366, 0.352, 23.309], [-4.578, 0.055, 23.307], [-2.29, 4.61, 23.617], [-6.081, 2.868, 24.09], [-2.146, 1.354, 24.338]]}}, {"contact_face": "(010)", "contact_strains_percent": [4.2, -4.1], "area_angstrom2": 62.8, "formula": "P16Pd59Si77", "electron_barrier_eV": 0.63, "hole_barrier_eV": 0.48, "interface_energy_J_per_m2": -0.08, "rough_electron_barriers_at_the_semiconductors_upper_and_lower_faces_from_the_field_in_its_middle_eV": [0.7, 0.56], "k_mesh": [6, 2, 1], "largest_force_eV_per_angstrom": 0.055, "relaxation_settled": true, "thickest_mixed_layer_angstrom": 1.7, "contact_atoms": 75, "contact_atoms_over_3.6_angstrom_from_the_semiconductors": 46, "structure_from_the_learned_potential": {"lattice_angstrom": [[0.0, 5.44, 0.0], [-11.539, 0.0, 0.0], [-1.695, -2.046, 41.912]], "species": ["P", "P", "P", "P", "Pd", "Pd", "Pd", "Pd", "Pd", "Pd", "Pd", "Pd", "Si", "Si", "Pd", "Si", "Si", "Pd", "Pd", "Pd", "Si", "Pd", "Si", "Si", "Si", "Si", "Si", "Si", "Si", "Si", "Si", "Si", "Si", "Si", "Si", "Si", "Si", "Si", "Si", "Si", "Si", "Si", "Si", "Si", "Si", "Si", "Si", "Si", "Si", "Si", "Si", "Si", "Si", "Si", "Si", "Si", "Si", "Si", "Si", "Si", "Si", "Si", "Si", "Si", "Si", "Si", "Si", "Si", "Si", "Si", "Si", "Si", "Si", "Si", "Si", "Si", "Si", "Si", "Si", "Si", "Si", "Si", "Si", "Si", "Si", "Si", "Si", "Si", "Si", "Pd", "Pd", "Pd", "Si", "Si", "Pd", "Si", "Pd", "Si", "Si", "Pd", "Pd", "Pd", "Pd", "Pd", "Pd", "Pd", "Pd", "Pd", "P", "P", "P", "P", "Pd", "Pd", "Pd", "Pd", "Pd", "Pd", "Pd", "Pd", "Pd", "Pd", "Pd", "Pd", "P", "P", "P", "P", "Pd", "Pd", "Pd", "Pd", "Pd", "Pd", "Pd", "Pd", "Pd", "Pd", "Pd", "Pd", "P", "P", "P", "P", "Pd", "Pd", "Pd", "Pd", "Pd", "Pd", "Pd", "Pd"], "cartesian_positions_angstrom": [[-1.184, 3.362, -15.702], [-3.963, 0.63, -15.653], [-6.643, 3.099, -15.561], [-9.657, 1.099, -15.562], [-0.119, 5.466, -15.381], [-8.108, 4.821, -15.069], [-5.244, 4.55, -14.376], [-2.506, 4.772, -14.252], [-2.621, 2.067, -14.301], [-11.147, 2.685, -13.943], [-8.227, 2.192, -13.907], [-5.373, 1.845, -13.598], [-7.118, 5.681, -13.113], [-0.786, 0.67, -13.11], [-9.968, 0.131, -13.051], [-3.71, 3.452, -12.536], [-9.748, 2.357, -11.824], [-1.564, 2.501, -11.761], [-7.938, 3.987, -11.699], [-5.283, 5.089, -11.529], [-5.932, 2.754, -11.466], [-2.328, 5.148, -11.463], [-11.387, 4.23, -11.594], [-7.674, 5.378, -9.742], [-1.858, 1.458, -9.644], [-9.594, 1.334, -9.682], [-5.795, 1.395, -9.562], [-3.824, 0.096, -9.542], [-11.524, 5.426, -9.547], [-7.692, 4.105, -7.739], [-9.59, 2.712, -7.746], [-3.843, 4.089, -7.697], [-1.919, 2.738, -7.677], [-5.78, 2.754, -7.65], [-11.52, 4.054, -7.665], [-1.918, 1.352, -5.772], [-9.604, 1.373, -5.792], [-5.773, 1.357, -5.761], [0.016, 0.002, -5.765], [-7.698, -0.001, -5.784], [-3.846, 0.001, -5.765], [0.0, 4.08, -3.846], [-7.693, 4.08, -3.846], [-3.846, 4.08, -3.846], [-9.616, 2.72, -3.846], [-5.77, 2.72, -3.846], [-1.923, 2.72, -3.846], [-9.616, 1.36, -1.923], [-5.77, 1.36, -1.923], [-1.923, 1.36, -1.923], [-7.693, 0.0, -1.923], [-3.846, 0.0, -1.923], [0.0, 0.0, -1.923], [-7.693, 4.08, 0.0], [-3.846, 4.08, 0.0], [0.0, 4.08, 0.0], [-5.77, 2.72, 0.0], [-1.923, 2.72, 0.0], [-9.616, 2.72, 0.0], [-5.77, 1.36, 1.923], [-1.923, 1.36, 1.923], [-9.616, 1.36, 1.923], [-3.846, 0.0, 1.923], [0.0, 0.0, 1.923], [-7.693, 0.0, 1.923], [-3.846, 4.08, 3.846], [0.0, 4.08, 3.846], [-7.693, 4.08, 3.846], [-1.923, 2.72, 3.846], [-9.616, 2.72, 3.846], [-5.77, 2.72, 3.846], [-1.936, 1.353, 5.766], [-9.61, 1.357, 5.77], [-5.773, 1.362, 5.771], [-0.002, 0.001, 5.762], [-7.691, -0.003, 5.78], [-3.858, -0.007, 5.794], [-11.545, 4.046, 7.659], [-1.955, 2.726, 7.672], [-5.782, 2.717, 7.696], [-9.602, 2.721, 7.695], [-7.687, 4.088, 7.719], [-3.866, 4.082, 7.742], [-11.545, 0.019, 9.525], [-1.974, 1.352, 9.58], [-9.626, 1.394, 9.638], [-5.736, 1.396, 9.659], [-7.732, -0.022, 9.694], [-3.879, 5.344, 9.776], [-4.148, 2.517, 11.255], [-5.929, 4.627, 11.34], [-10.051, 2.649, 11.584], [-0.306, 4.394, 11.58], [-1.71, 2.535, 11.616], [-7.095, 1.906, 11.613], [-8.27, 4.196, 11.805], [-3.066, 5.052, 12.061], [-5.053, 0.91, 12.741], [-9.446, 0.704, 12.781], [-0.406, 0.894, 12.904], [-2.738, 2.318, 13.79], [-5.55, 3.094, 13.845], [-7.294, -0.002, 13.826], [-11.381, 3.498, 13.918], [-8.424, 2.692, 13.964], [-1.99, 5.002, 14.88], [-4.754, 0.562, 15.061], [-10.263, 0.681, 15.074], [-0.953, 1.654, 15.272], [-3.883, 3.832, 15.338], [-6.82, 1.676, 15.442], [-9.651, 3.967, 15.49], [-11.525, 3.263, 16.668], [-5.728, 3.33, 16.654], [-8.628, 2.25, 16.74], [-2.828, 2.173, 16.605], [-9.455, 5.002, 17.64], [-3.644, 4.961, 17.54], [-0.745, 0.495, 17.494], [-6.572, 0.53, 17.562], [-1.71, 3.377, 18.972], [-7.468, 3.404, 19.02], [-10.38, 2.187, 19.028], [-4.57, 2.176, 18.987], [-11.194, 4.368, 19.072], [-5.395, 4.371, 18.977], [-8.302, 1.211, 19.012], [-2.501, 1.181, 18.904], [-9.434, 5.043, 20.428], [-3.661, 5.056, 20.343], [-0.793, 0.588, 20.346], [-6.573, 0.57, 20.388], [-8.639, 2.329, 21.37], [-2.826, 2.336, 21.319], [-11.48, 3.309, 21.391], [-5.725, 3.31, 21.326], [-10.59, 0.683, 22.771], [-4.82, 0.685, 22.713], [-7.644, 4.933, 22.87], [-1.885, 4.926, 22.731], [-9.721, 3.92, 22.794], [-3.97, 3.958, 22.681], [-1.095, 1.675, 22.713], [-6.88, 1.663, 22.672], [-11.46, 3.243, 24.213], [-5.712, 3.162, 24.104], [-8.53, 2.252, 24.21], [-2.885, 2.296, 24.072], [-9.479, 4.99, 25.081], [-3.72, 4.912, 25.003], [-0.874, 0.679, 25.145], [-6.379, 0.583, 25.283]]}, "structure_relaxed_in_r2scan": {"lattice_angstrom": [[0.0, 5.44, 0.0], [-11.539, 0.0, 0.0], [-1.672, -2.031, 41.897]], "species": ["P", "P", "P", "P", "Pd", "Pd", "Pd", "Pd", "Pd", "Pd", "Pd", "Pd", "Si", "Si", "Pd", "Si", "Si", "Pd", "Pd", "Pd", "Si", "Pd", "Si", "Si", "Si", "Si", "Si", "Si", "Si", "Si", "Si", "Si", "Si", "Si", "Si", "Si", "Si", "Si", "Si", "Si", "Si", "Si", "Si", "Si", "Si", "Si", "Si", "Si", "Si", "Si", "Si", "Si", "Si", "Si", "Si", "Si", "Si", "Si", "Si", "Si", "Si", "Si", "Si", "Si", "Si", "Si", "Si", "Si", "Si", "Si", "Si", "Si", "Si", "Si", "Si", "Si", "Si", "Si", "Si", "Si", "Si", "Si", "Si", "Si", "Si", "Si", "Si", "Si", "Si", "Pd", "Pd", "Pd", "Si", "Si", "Pd", "Si", "Pd", "Si", "Si", "Pd", "Pd", "Pd", "Pd", "Pd", "Pd", "Pd", "Pd", "Pd", "P", "P", "P", "P", "Pd", "Pd", "Pd", "Pd", "Pd", "Pd", "Pd", "Pd", "Pd", "Pd", "Pd", "Pd", "P", "P", "P", "P", "Pd", "Pd", "Pd", "Pd", "Pd", "Pd", "Pd", "Pd", "Pd", "Pd", "Pd", "Pd", "P", "P", "P", "P", "Pd", "Pd", "Pd", "Pd", "Pd", "Pd", "Pd", "Pd"], "cartesian_positions_angstrom": [[-1.194, 3.361, -15.685], [-3.913, 0.588, -15.649], [-6.662, 3.114, -15.551], [-9.672, 1.088, -15.53], [-0.13, 5.438, -15.373], [-8.086, 4.831, -15.027], [-5.242, 4.55, -14.359], [-2.513, 4.768, -14.186], [-2.602, 2.061, -14.304], [-11.101, 2.642, -13.94], [-8.208, 2.153, -13.886], [-5.343, 1.849, -13.62], [-7.08, 5.666, -13.088], [-0.781, 0.658, -13.097], [-9.969, 0.077, -13.017], [-3.71, 3.456, -12.503], [-9.764, 2.364, -11.856], [-1.574, 2.522, -11.786], [-7.95, 3.99, -11.677], [-5.267, 5.052, -11.5], [-5.942, 2.728, -11.494], [-2.299, 5.163, -11.411], [-11.419, 4.237, -11.547], [-7.695, 5.411, -9.736], [-1.849, 1.472, -9.658], [-9.62, 1.352, -9.693], [-5.802, 1.395, -9.57], [-3.827, 0.119, -9.524], [-11.53, 5.435, -9.509], [-7.706, 4.109, -7.746], [-9.601, 2.714, -7.745], [-3.849, 4.091, -7.707], [-1.924, 2.734, -7.683], [-5.791, 2.763, -7.658], [-11.526, 4.059, -7.643], [-1.926, 1.355, -5.775], [-9.606, 1.374, -5.792], [-5.777, 1.358, -5.769], [0.01, 0.01, -5.756], [-7.7, 0.001, -5.787], [-3.85, -0.001, -5.769], [0.0, 4.08, -3.846], [-7.693, 4.08, -3.846], [-3.846, 4.08, -3.846], [-9.616, 2.72, -3.846], [-5.77, 2.72, -3.846], [-1.923, 2.72, -3.846], [-9.616, 1.36, -1.923], [-5.77, 1.36, -1.923], [-1.923, 1.36, -1.923], [-7.693, 0.0, -1.923], [-3.846, 0.0, -1.923], [0.0, 0.0, -1.923], [-7.693, 4.08, 0.0], [-3.846, 4.08, 0.0], [0.0, 4.08, 0.0], [-5.77, 2.72, 0.0], [-1.923, 2.72, 0.0], [-9.616, 2.72, 0.0], [-5.77, 1.36, 1.923], [-1.923, 1.36, 1.923], [-9.616, 1.36, 1.923], [-3.846, 0.0, 1.923], [0.0, 0.0, 1.923], [-7.693, 0.0, 1.923], [-3.846, 4.08, 3.846], [0.0, 4.08, 3.846], [-7.693, 4.08, 3.846], [-1.923, 2.72, 3.846], [-9.616, 2.72, 3.846], [-5.77, 2.72, 3.846], [-1.931, 1.35, 5.759], [-9.604, 1.359, 5.774], [-5.767, 1.362, 5.773], [0.004, 0.0, 5.764], [-7.686, -0.002, 5.781], [-3.853, -0.009, 5.796], [-11.538, 4.045, 7.657], [-1.946, 2.72, 7.66], [-5.768, 2.726, 7.693], [-9.591, 2.724, 7.699], [-7.675, 4.096, 7.726], [-3.85, 4.083, 7.751], [-11.531, 0.022, 9.515], [-1.944, 1.349, 9.563], [-9.609, 1.381, 9.632], [-5.686, 1.401, 9.639], [-7.7, -0.009, 9.691], [-3.848, 5.35, 9.773], [-4.146, 2.533, 11.271], [-5.914, 4.628, 11.344], [-10.054, 2.661, 11.575], [-0.293, 4.408, 11.597], [-1.726, 2.544, 11.608], [-7.087, 1.904, 11.562], [-8.26, 4.181, 11.785], [-3.052, 5.04, 12.073], [-5.041, 0.91, 12.718], [-9.512, 0.682, 12.777], [-0.442, 0.908, 12.922], [-2.756, 2.346, 13.804], [-5.578, 3.068, 13.846], [-7.353, -0.013, 13.778], [-11.415, 3.504, 13.926], [-8.435, 2.666, 13.958], [-2.011, 5.01, 14.935], [-4.795, 0.514, 15.026], [-10.293, 0.694, 15.098], [-0.969, 1.651, 15.266], [-3.916, 3.81, 15.35], [-6.832, 1.629, 15.434], [-9.662, 3.979, 15.474], [-11.51, 3.23, 16.675], [-5.764, 3.318, 16.659], [-8.619, 2.282, 16.745], [-2.823, 2.168, 16.618], [-9.463, 5.021, 17.642], [-3.653, 4.965, 17.523], [-0.738, 0.46, 17.497], [-6.577, 0.511, 17.547], [-1.691, 3.394, 18.961], [-7.472, 3.437, 19.027], [-10.381, 2.192, 19.035], [-4.57, 2.172, 18.978], [-11.164, 4.37, 19.106], [-5.371, 4.36, 18.985], [-8.291, 1.25, 18.985], [-2.484, 1.203, 18.875], [-9.42, 5.11, 20.454], [-3.653, 5.107, 20.355], [-0.799, 0.588, 20.356], [-6.585, 0.566, 20.385], [-8.649, 2.398, 21.374], [-2.836, 2.376, 21.298], [-11.468, 3.315, 21.402], [-5.713, 3.297, 21.303], [-10.609, 0.686, 22.78], [-4.838, 0.695, 22.718], [-7.639, 4.932, 22.878], [-1.869, 4.909, 22.733], [-9.738, 3.945, 22.849], [-3.979, 3.978, 22.681], [-1.121, 1.668, 22.698], [-6.896, 1.655, 22.636], [-11.432, 3.168, 24.264], [-5.714, 3.118, 24.095], [-8.533, 2.226, 24.204], [-2.888, 2.308, 24.065], [-9.48, 4.995, 25.093], [-3.729, 4.92, 24.962], [-0.898, 0.657, 25.133], [-6.374, 0.543, 25.326]]}}], "notes_on_the_results": {"notes": ["in all of its cells the two crystals have mixed, so the interface isn't abrupt: the barrier there is that of the mixed layer found, and not of the contact's own crystal and face, and the interface energy includes the heat of that reaction, as far as this thin cell and short search let it go", "the search could add or remove atoms at the chemical potentials given, as if from a reservoir, and the interface energy includes what that gained; had the two crystals been their only source, with pure elements left over, the same cells would give 0.47 J/m², or less if those elements reacted in turn"]}, "run_times": ["structure search with the learned potential PET-MAD, 2 runs (95 to 152 atoms): 433 to 524 s each on 16 vCPUs (Intel Xeon).", "r²SCAN relaxation in our DFT code, 2 runs (95 to 152 atoms): 88 to 240 s each on 16 vCPUs (AMD EPYC, Intel Xeon).", "r²SCAN single point in our DFT code (95 atoms): 284 s on 16 vCPUs (AMD EPYC).", "r²SCAN single point in our DFT code (152 atoms): 228 s on 16 vCPUs (Intel Xeon)."]}